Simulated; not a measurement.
{"formula": "Tc3Se4F", "space_group": "P-1", "property": "electric field gradients and quadrupole couplings", "method": {"name": "r²SCAN+rVV10", "program": "dft", "known_error": "In our tests on 74 crystals, 83 quadrupole couplings of various elements lay typically 10% from the measured ones, and within 25% four times in five, though small ones can be far off."}, "notes": ["The gradients are for atoms at rest. Vzz is the tensor's principal value of largest size. A coupling is the size of eQVzz/h, for the isotope's tabulated quadrupole moment Q (Stone, IAEA, INDC(NDS)-0833, 2021). A site's number counts its element's sites in the structure's order."], "caution": "The crystal's structure or ground state is in some doubt; see the notes after the results.", "structure": {"cell": {"a": 6.587, "b": 6.606, "c": 8.413, "alpha": 74.03, "beta": 64.3, "gamma": 85.7}, "sites": [["Tc", "2i", 0.1125, 0.2475, 0.4612], ["Tc", "2i", 0.1891, 0.6415, 0.2589], ["Tc", "2i", 0.2157, 0.5335, 0.5747], ["Se", "2i", 0.0856, 0.3548, 0.1627], ["Se", "2i", 0.139, 0.157, 0.7597], ["Se", "2i", 0.2985, 0.905, 0.3775], ["Se", "2i", 0.5028, 0.4172, 0.2921], ["F", "2i", 0.3861, 0.7885, 0.0077]], "relaxed_in": "r²SCAN+rVV10", "starting_structure": "a guess, made by putting other elements into another crystal's structure, and relaxing or resizing it with learned potentials"}, "values": {"sites": {"Tc1": {"Vzz_1e21_V_per_m2": -5.59, "asymmetry": 0.48, "Vzz_axis": "towards a neighbouring Se", "isotope": "99Tc", "quadrupole_coupling_size_MHz": 17.4, "highest_NQR_line_MHz": 2.85}, "Tc2": {"Vzz_1e21_V_per_m2": -5.48, "asymmetry": 0.02, "Vzz_axis": "towards a neighbouring F", "isotope": "99Tc", "quadrupole_coupling_size_MHz": 17.1, "highest_NQR_line_MHz": 2.85}, "Tc3": {"Vzz_1e21_V_per_m2": 3.2, "asymmetry": 0.77, "Vzz_axis": "at 59° to its shortest bond (to Se)", "isotope": "99Tc", "quadrupole_coupling_size_MHz": 9.98, "highest_NQR_line_MHz": 1.58}, "Se1": {"Vzz_1e21_V_per_m2": -5.15, "asymmetry": 0.38}, "Se2": {"Vzz_1e21_V_per_m2": -4.03, "asymmetry": 0.47}, "Se3": {"Vzz_1e21_V_per_m2": -9.12, "asymmetry": 0.47}, "Se4": {"Vzz_1e21_V_per_m2": -10.3, "asymmetry": 0.64}, "F": {"Vzz_1e21_V_per_m2": 13.3, "asymmetry": 0.02}}}, "ground_state": {"method": "r²SCAN+rVV10", "program": "dft", "energy_above_hull_meV_per_atom": 0, "magnetic_order": "none"}, "notes_on_the_results": {"notes": ["By Löwdin's projections, Tc1's d orbitals hold 6.03 electrons, and dxy + dx²−y² − (dxz + dyz)/2 − dz² is −0.04, with z along the axis of Vzz; Tc2's d orbitals hold 5.79 electrons, and dxy + dx²−y² − (dxz + dyz)/2 − dz² is +0.26, with z along the axis of Vzz; Tc3's d orbitals hold 6.03 electrons, and dxy + dx²−y² − (dxz + dyz)/2 − dz² is +0.02, with z along the axis of Vzz. These counts move charge from anions to cations, so they compare only between sites with like neighbours, and to about 0.03 electron. A positive imbalance makes Vzz more positive, but uneven p orbitals, which aren't counted, often outweigh it.", "The remaining notes are on the crystal's structure and ground state.", "At its size, the gap in r²SCAN+rVV10 is typically 20 to 40% too narrow, by our tests, and can be under half the real one."]}, "run_times": {"this_property": ["r²SCAN+rVV10 single point with electric field gradients (16 atoms, 144 k-points): 54 s on 16 vCPUs (Intel Xeon).", "r²SCAN+rVV10 single point (16 atoms, 144 k-points): 93 s on 16 vCPUs (Intel Xeon).", "Together these used 39 vCPU-minutes."]}}